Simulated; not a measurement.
{"formula": "HgNp2I6", "space_group": "P-31m", "property": "Mössbauer parameters", "of": {"nucleus": "237Np"}, "method": {"name": "r²SCAN+rVV10", "program": "dft", "known_error": "In our tests its isomer shifts missed 6 measured ones by 6 mm/s on average, of a range of 92."}, "notes": ["The parameters are for atoms at rest. They are calculated with harder PAW data than usual. Velocities are for the γ ray of 59.54 keV. The coupling is eQVzz, for the ground level's tabulated quadrupole moment Q of +3886 mb (Stone, IAEA, INDC(NDS)-0833, 2021).", "The isomer shift is against NpAl₂, from the density at the nucleus by a straight line that is fitted to the measured shifts of 6 sites. So few sites, of which only one is in a metal, make the known error itself unsure. The one of Np(VI) was missed by 16 mm/s when it was left out of the fit. We haven't compared this nucleus's calculated couplings with measured ones.", "Spin–orbit coupling is left out, which can move the gradients at and beside Hg, Np and I. In our tests it moved some heavy elements' by next to nothing, and Bi's in Bi₂Se₃ by over half.", "The gradients are those of the magnetic state, whose order, uneven filling of the orbitals or slight distortion can give a site a gradient or an asymmetry that the structure's symmetry forbids.", "The remaining notes are on the crystal's structure and ground state.", "A partly filled 5f shell has several states in r²SCAN, and a calculation can end in one that is up to 0.1 eV per atom above the lowest, with another gap and another ranking of the magnetic orders.", "The ground state's moments on neptunium are the spins alone, without the orbital moments that spin–orbit coupling brings. The real moments on neptunium, and their order, may be quite different, or they may vanish.", "r²SCAN puts the filled 5f levels of neptunium too high and the empty ones too low, so the real gap may be much wider than r²SCAN's, as it was by 1.5 to 2 eV in our tests of three dioxides.", "r²SCAN+rVV10 can choose the wrong magnetic order, or give one to a crystal that really has none."], "caution": "The crystal's structure or ground state is in some doubt; see the notes after the results.", "structure": {"cell": {"a": 8.052, "c": 7.601}, "sites": [["Hg", "1a", 0, 0, 0], ["Np", "2d", "1/3", "2/3", 0.5], ["I", "6k", 0.373, 0, 0.2611]], "relaxed_in": "r²SCAN+rVV10", "starting_structure": "a calculated one from the Alexandria database"}, "values": {"sites": {"Np": {"isomer_shift_mm_per_s": 27, "quadrupole_coupling_mm_per_s": null}}}, "ground_state": {"method": "r²SCAN+rVV10", "program": "dft", "energy_above_hull_meV_per_atom": 106, "magnetic_order": "antiferromagnetic"}, "notes_on_the_results": {"notes": ["At Np the calculation gives a quadrupole coupling eQVzz of +0.40 mm/s, from Vzz = +0.20 along c and η = 0, with Vzz in 10²¹ V/m².", "No quadrupole coupling is given as a value, since the f shell may be partly filled, and this calculation can't be relied on for which of its orbitals are filled.", "No hyperfine field is given, since at Np it usually comes mostly from the 5f electrons' orbital moment, which needs spin–orbit coupling.", "The remaining notes are on the crystal's structure and ground state.", "The crystal's relaxation moved far from the starting structure.", "The crystal's strongest bonds, judged by their lengths, formed layers before its relaxation, and now form a three-dimensional network."]}, "run_times": {"this_property": ["r²SCAN+rVV10 single point with electric field gradients (9 atoms, 5×5×5 k-mesh, spin-polarised, 800 eV cutoff): 3.0 min on 16 vCPUs (Intel Xeon)."]}}